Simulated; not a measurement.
{"property": "how strain changes a hop's barrier", "host": "zinc-blende GaSb", "formula": "GaSb", "defect": "Si on a site of Ga paired with a vacancy of Ga", "symbol": "Si_Ga–v_Ga", "method": "Plane-wave PAW DFT, in a supercell of 256 sites with one k-point away from Γ, Gaussian smearing of 0.01 eV and no symmetry, at 0 K and without vibrations, dispersion or spin–orbit coupling. The starts are the lowest form and the highest saddle of the lowest path for long-range travel that a search with elastic bands had found in r²SCAN, without strain and with an older build. That path keeps the vacancy within 6.0 Å of the guest. r²SCAN relaxed the atoms to 0.005 eV/Å without strain, and to 0.01 at each strain of the series. The saddle, to twice those forces, came from a minimum-mode search that tested its curvature and order once but not its ends, and was mostly followed by relaxations across that mode and our own Newton steps along it. HSE06, PBEsol and DD-r²SCAN each moved the atoms again, without strain. Each method has its own lattice and elastic constants, and its cutoff's middle is 450 eV in r²SCAN, 390 eV in HSE06, 390 eV in PBEsol and 450 eV in DD-r²SCAN. DD-r²SCAN is a dielectric-dependent global hybrid on r²SCAN, whose 6.5% of exact exchange is the inverse of r²SCAN's optical permittivity. Each relaxed cell was searched for lower electronic states. A strained one starts from the unstrained structure and magnetic order, so another form may come lower under strain. Dipoles come from the stress less the perfect supercell's, averaged over the defect's own symmetry. Charged formation energies have Kumagai and Oba's correction, with r²SCAN's static permittivity and its slope in the strain. Their dipoles take the band edge's own slope, in place of the program's estimated offset. A barrier is a plain difference of energies.", "known_error": "This kind missed its check against measurements. The main methods missed five measured migration volumes, all small, by 93% of their mean size on average. Only one was in a host with a gap, germanium, where r²SCAN has the right sign but over twice the size. No saddle's anisotropy was checked. A migration volume can depend on the supercell's size, mostly in oxides and Ge. In r²SCAN a larger supercell changed 13 of 77 migration volumes by over 10% and 0.5 Å³, with a median of 19% among those. Ten of them were among the 32 in oxides, and two among the five in Ge.", "definitions": "Strain and stress are positive in tension. The conventional cell's a lies along x and its b in the plane of x and y, and tensors are listed as xx, yy, zz, yz, xz and xy. The elastic dipole is minus the formation energy's slope in the strain, with the atoms' chemical potentials fixed. The relaxation volume is that energy's slope in the pressure, where 1 Å³ is 6.24 meV/GPa. It's the crystal's change of volume at a fixed number of sites. An atom's listed neighbours are only its nearest, and may leave out bonds that are over about a tenth longer. So these volumes and the series leave out the new site that a vacancy's atom may take elsewhere, which its formation volume and enthalpy would include. A charged defect's values depend on where its electrons go, and have the Fermi level tied to the valence band's top unless they name the conduction band. Where a strain splits either edge, dipoles and slopes take its mean. The barrier is the saddle's energy over the lowest form's, which needn't lie beside it, and leaves out the defect's formation. The migration dipole is the saddle's less the mean over the lowest form's orientations, and a positive migration volume means that pressure raises the barrier. Under biaxial strain the crystal is a film on the named plane with a free face, and under uniaxial stress a bar along the named direction with free sides, both by linear elasticity. Slopes are for the printed orientation under each equivalent plane or direction. The series takes at each sign the one that lowers the energy most, as if the defect could turn, and does so for the form and the saddle separately, so it gives the easiest copy of this hop, which needn't be enough for long-range travel. The barrier's slopes hold only while a strain splits the lowest form's orientations by less than kT.", "notes": ["This charge needn't be the stable one at a given Fermi level.", "The series changes the barrier by more than the margin at which the search met another saddle on this path. No such rival was strained, so at the larger strains this needn't be the barrier to travel.", "PBEsol has no value for the saddle, since an atom moved 0.46 Å from r²SCAN's structure.", "At a biaxial strain of -2% in r²SCAN, the saddle may have changed its form, as an atom moved 0.19 Å and its energy is 107 meV lower than the stresses account for.", "At a biaxial strain of -2% in r²SCAN, the search took the saddle to another electronic state, 0.04 eV lower.", "At a biaxial strain of +1% in r²SCAN, the saddle may have changed its form, as an atom moved 0.17 Å and its energy is 97 meV lower than the stresses account for.", "At a biaxial strain of +1% in r²SCAN, the search took the saddle to another electronic state, 0.04 eV lower.", "At a uniaxial strain of -1% in r²SCAN, the saddle may have changed its form, as an atom moved 0.16 Å and its energy is 114 meV lower than the stresses account for.", "At a uniaxial strain of -1% in r²SCAN, the search took the saddle to another electronic state, 0.06 eV lower.", "At a uniaxial strain of +1% in r²SCAN, the saddle may have changed its form, as an atom moved 0.17 Å and its energy is 91 meV lower than the stresses account for.", "At a uniaxial strain of +1% in r²SCAN, the search took the saddle to another electronic state, 0.04 eV lower."], "host_crystal": {"space_group": "F-43m", "a_b_c_Å": {"r²SCAN": [6.132, 6.132, 6.132], "HSE06": [6.141, 6.141, 6.141], "PBEsol": [6.111, 6.111, 6.111], "DD-r²SCAN": [6.122, 6.122, 6.122]}, "volume_per_atom_Å3": {"r²SCAN": 28.82, "HSE06": 28.94, "PBEsol": 28.53, "DD-r²SCAN": 28.68}, "bulk_modulus_GPa": {"r²SCAN": 54, "HSE06": 54, "PBEsol": 48, "DD-r²SCAN": 55}, "elastic_constants_in_r²SCAN_GPa": {"C11": 87, "C12": 37, "C44": 44}, "band_gap_eV": {"r²SCAN": 0.42, "HSE06": 0.73, "DD-r²SCAN": 0.73}, "gap_under_pressure_meV_per_GPa": {"r²SCAN": 141.1, "HSE06": 153.1, "DD-r²SCAN": 145.1}}, "lowest_form": {"charge": -2, "net_spin_μB": 0, "structure_in_r²SCAN": {"point_group_within_0.04_Å": "m", "in_words": "One Si has 4 Sb at 2.61 to 2.64 Å, and lies on a site of Ga, which in the perfect crystal has 4 neighbours at a mean 2.65 Å. A site of Ga, which in the perfect crystal has 4 neighbours at a mean 2.65 Å, is empty, with 4 Sb at 2.32 to 2.37 Å from its middle. The host's other largest moves are Sb by 0.34 Å, Sb by 0.34 Å and Sb by 0.33 Å.", "nearest_atoms_Å": ["Si -1.52 -1.52 -0.03", "Sb 0.19 2.88 1.37", "Sb 2.88 0.19 1.37", "Sb 2.86 2.86 -1.32", "Sb 0.11 0.11 -1.26", "Sb -3.07 -3.07 -1.48", "Sb -3.02 -0.03 1.54", "Sb -0.03 -3.02 1.54"]}, "Bader_charges_and_volumes_in_r²SCAN": "Si +0.14 e and 23.0 Å³; the perfect host's Ga +0.38 e and 20.9 Å³; the perfect host's Sb -0.38 e and 36.8 Å³", "elastic_dipole_eV": {"r²SCAN": [-8.0, -8.0, -8.5, -0.2, -0.2, 0.4], "HSE06": [-8.4, -8.4, -8.9, -0.2, -0.2, 0.4], "DD-r²SCAN": [-8.0, -8.0, -8.5, -0.2, -0.2, 0.4]}, "relaxation_volume_Å3": {"r²SCAN": -24.4, "HSE06": -25.7, "DD-r²SCAN": -23.7}, "relaxation_volume_with_the_Fermi_level_at_the_conduction_band_Å3": {"r²SCAN": -69.6, "HSE06": -74.8, "DD-r²SCAN": -70.2}}, "saddle": {"charge": -2, "net_spin_μB": 0, "structure_in_r²SCAN": {"point_group_within_0.04_Å": "m", "in_words": "One Si lies between the sites, with 1 Sb at 2.55 Å and 2 Sb at 2.79 Å. A site of Ga, which in the perfect crystal has 4 neighbours at a mean 2.65 Å, is empty, with 4 Sb at 2.31 to 2.46 Å from its middle. A site of Ga, which in the perfect crystal has 4 neighbours at a mean 2.65 Å, is empty, with 1 Sb at 2.28 Å, 2 Sb at 2.60 Å and 1 Sb at 3.24 Å from its middle. The host's other largest moves are Sb by 0.60 Å, Sb by 0.38 Å and Sb by 0.35 Å.", "nearest_atoms_Å": ["Si -0.17 -0.42 0.17", "Sb -2.75 1.55 2.75", "Sb 2.97 1.51 -2.97", "Sb 0.48 1.95 -0.48", "Sb 0.07 -1.25 -2.87", "Sb 2.86 -1.25 -0.07", "Sb 0.15 -1.33 2.79", "Sb -2.79 -1.33 -0.15"]}, "Bader_charges_and_volumes_in_r²SCAN": "Si +0.19 e and 22.5 Å³", "elastic_dipole_eV": {"r²SCAN": [-10.4, -4.6, -10.4, -0.6, 1.5, 0.6], "HSE06": [-11.6, -5.2, -11.6, -0.4, 1.1, 0.4], "DD-r²SCAN": [-10.9, -4.6, -10.9, -0.2, 1.2, 0.2]}, "relaxation_volume_Å3": {"r²SCAN": -25.4, "HSE06": -28.2, "DD-r²SCAN": -25.5}, "relaxation_volume_with_the_Fermi_level_at_the_conduction_band_Å3": {"r²SCAN": -70.6, "HSE06": -77.2, "DD-r²SCAN": -72.0}}, "hop": {"largest_moves_between_its_ends": "Si by (-3.0, 0.0, 3.0) Å", "barrier_eV": {"r²SCAN": 2.11, "HSE06": 2.24, "DD-r²SCAN": 2.19}, "migration_dipole_eV": {"r²SCAN": [-2.3, 3.6, -2.3, -0.6, 1.5, 0.6], "HSE06": [-3.0, 3.4, -3.0, -0.4, 1.1, 0.4], "DD-r²SCAN": [-2.7, 3.6, -2.7, -0.2, 1.2, 0.2]}, "migration_volume_Å3": {"r²SCAN": -1.0, "HSE06": -2.5, "DD-r²SCAN": -1.8}, "slopes_of_the_barrier": {"meV_per_%_of_biaxial_strain": {"(0 0 1), (1 0 0)": {"r²SCAN": -33, "HSE06": -30, "DD-r²SCAN": -32}, "(0 1 0)": {"r²SCAN": 77, "HSE06": 88, "DD-r²SCAN": 85}}, "meV_per_%_of_strain_under_uniaxial_stress": {"[1 1 0], [0 1 -1]": {"r²SCAN": -22, "HSE06": -18, "DD-r²SCAN": -17}, "[1 -1 0], [0 1 1]": {"r²SCAN": -9, "HSE06": -11, "DD-r²SCAN": -14}, "[1 0 -1]": {"r²SCAN": 52, "HSE06": 54, "DD-r²SCAN": 54}, "[1 0 1]": {"r²SCAN": 22, "HSE06": 31, "DD-r²SCAN": 29}}}, "classical_rates_with_an_assumed_prefactor_of_1e13_per_s": {"at_400_°C": {"log10_of_hops_per_s": {"r²SCAN": -2.8, "HSE06": -3.8, "DD-r²SCAN": -3.4}, "factor_at_1_GPa_of_pressure": {"r²SCAN": 1.1, "HSE06": 1.3, "DD-r²SCAN": 1.2}, "range_of_the_methods_in_decades": 1.0}}}, "agreement_of_the_methods": "Each of the defect's volumes and slopes has 3 methods. Of the 11 that aren't close to zero, they agree on every sign, and their range is a median 10% of the largest size.", "series_in_r²SCAN": {"hydrostatic_pressure": {"volume_change_%": [-1.5, 0.0, 1.5], "pressure_GPa": [0.83, 0.0, -0.77], "lowest_form": {"mean_distance_from_Si_to_its_4_nearest_Sb_Å": [2.617, 2.628, 2.638], "mean_distance_from_an_empty_site_of_Ga_to_its_neighbours_Å": [2.302, 2.335, 2.367]}, "saddle": {"mean_distance_from_Si_to_its_3_nearest_Sb_Å": [2.694, 2.71, 2.725], "mean_distance_from_an_empty_site_of_Ga_to_its_neighbours_Å": [2.513, 2.538, 2.563]}, "barrier_eV": [2.098, 2.106, 2.108]}, "biaxial_strain_on_(0 0 1)_unless_another_is_named": {"strain_%": [-2.0, -1.0, 0.0, 1.0, 2.0], "stress_GPa": [-1.99, -0.96, 0.0, 0.89, 1.71], "volume_change_per_unit_strain": 1.15, "lowest_form": {"plane": ["(0 1 0)", "(0 1 0)", null, "(0 0 1)", "(0 0 1)"], "mean_distance_from_Si_to_its_4_nearest_Sb_Å": [2.609, 2.618, 2.628, 2.634, 2.639], "mean_distance_from_an_empty_site_of_Ga_to_its_neighbours_Å": [2.291, 2.313, 2.335, 2.361, 2.392]}, "saddle": {"plane": ["(0 1 0)", "(0 1 0)", null, "(0 0 1)", "(0 0 1)"], "mean_distance_from_Si_to_its_3_nearest_Sb_Å": [2.651, 2.686, 2.71, 2.731, 2.772], "mean_distance_from_an_empty_site_of_Ga_to_its_neighbours_Å": [2.485, 2.519, 2.538, 2.546, 2.572]}, "barrier_eV": [1.833, 2.029, 2.106, 1.969, 1.911]}, "uniaxial_stress_along_[1 1 0]_unless_another_is_named": {"strain_%": [-1.0, 0.0, 1.0], "stress_GPa": [-0.92, 0.0, 0.87], "volume_change_per_unit_strain": 0.56, "lowest_form": {"direction": ["[0 1 1]", null, "[1 1 0]"], "mean_distance_from_Si_to_its_4_nearest_Sb_Å": [2.623, 2.628, 2.629], "mean_distance_from_an_empty_site_of_Ga_to_its_neighbours_Å": [2.324, 2.335, 2.348]}, "saddle": {"direction": ["[1 0 -1]", null, "[1 1 0]"], "mean_distance_from_Si_to_its_3_nearest_Sb_Å": [2.694, 2.71, 2.713], "mean_distance_from_an_empty_site_of_Ga_to_its_neighbours_Å": [2.511, 2.538, 2.533]}, "barrier_eV": [1.922, 2.106, 1.997]}}, "run_times": ["r²SCAN relaxation and search for lower states of the perfect supercell, in the DFT code (256 atoms): 336 s on 32 vCPUs (Intel Xeon).", "r²SCAN relaxation and search for lower states, in the DFT code (255 atoms): 688 s on 32 vCPUs (AMD EPYC 9755).", "r²SCAN relaxations and searches for lower states under strain of the perfect supercell, in the DFT code, 6 runs (256 atoms): 1,052 to 1,959 s each on 32 vCPUs (AMD EPYC 9755).", "r²SCAN relaxations and searches for lower states under strain, in the DFT code (255 atoms): 5,557 s on 32 vCPUs (AMD EPYC 9755).", "r²SCAN saddle search and search for lower states, in the DFT code (255 atoms): 4,961 s on 32 vCPUs (AMD EPYC 9755).", "r²SCAN saddle searches and searches for lower states under strain, in the DFT code (255 atoms): 28,473 s on 32 vCPUs (AMD EPYC).", "HSE06 relaxation and search for lower states of the perfect supercell, in the DFT code (256 atoms): 101 s on one H100.", "HSE06 relaxation and search for lower states, in the DFT code (255 atoms): 104 s on one H100.", "HSE06 saddle search and search for lower states, in the DFT code (255 atoms): 154 s on one H100.", "PBEsol relaxation and search for lower states of the perfect supercell, in the DFT code (256 atoms): 371 s on 32 vCPUs (AMD EPYC 9755).", "PBEsol relaxation and search for lower states, in the DFT code (255 atoms): 358 s on 32 vCPUs (Intel Xeon 6975P-C).", "PBEsol saddle search and search for lower states, in the DFT code (255 atoms): 3,327 s on 32 vCPUs (Intel Xeon Platinum 8488C).", "DD-r²SCAN relaxation and search for lower states of the perfect supercell, in the DFT code (256 atoms): 137 s on one H100.", "DD-r²SCAN relaxation and search for lower states, in the DFT code (255 atoms): 133 s on one H100.", "DD-r²SCAN saddle search and search for lower states, in the DFT code (255 atoms): 227 s on one H100."]}